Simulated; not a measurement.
{"formula": "ZrCuSi", "space_group": "Pnma", "property": "thermal expansion", "method": {"name": "the quasi-harmonic approximation to first order (Grüneisen's relation), by finite displacements in r²SCAN", "program": "The DFT code for the forces and stresses, with our own scripts for the phonons and their sums", "known_error": "In our test of r²SCAN on 24 metals, mostly elements, the mean coefficient near 300 K was typically 10% from the measured one, and nine in ten were within 27%, while along an axis r²SCAN and PBEsol differed by up to 7 × 10⁻⁶/K in seven metals, and by 17 in a layered one."}, "notes": ["The phonons are frozen waves at 4 special wavevectors, in supercells of up to 24 atoms, with the crystal pulled and pushed by up to 0.8%.", "The modes and the stiffness are kept as at 0 K, so above 300 K a real crystal's coefficient usually rises further than these do.", "The full quasi-harmonic approximation, which lets the crystal soften as it swells and here, as a simplification, takes each frequency as a straight line in the strain, is no surer than the first order.", "In our test, a finer set of wavevectors typically moved the Grüneisen parameter of a group of modes by under 0.1, but by up to 0.4, and its mean frequency by up to 6%.", "The listed modes are at the volume of 0 K, and their Grüneisen parameters are for pressure from all sides. A single mode's is less sure than a group's, above all at a low frequency.", "In a metal the axes are much less sure than their mean.", "Left out are defects, melting and other changes of phase, and any anharmonicity beyond the modes' shift with strain.", "A mean coefficient is over the directions, and at one temperature unless a range is named. The bulk moduli are Reuss's bound. Those at 0 and 300 K are the static lattice's at those temperatures' volumes, so they have only the softening that comes from swelling. The modes are grouped by frequency, and their Grüneisen parameters are weighted by heat capacity. Those, the thermal pressures and any compliances are at the volume of 0 K with zero-point motion, and the mean coefficient is the thermal pressure over three times the modulus there.", "Wavevectors q are in the reciprocal axes of the conventional cell."], "structure": {"cell": {"a": 6.508, "b": 3.928, "c": 7.242}, "sites": [["Zr", "4c", 0.0079, 0.25, 0.196], ["Cu", "4c", 0.1728, 0.25, 0.5775], ["Si", "4c", 0.2807, 0.25, 0.9014]], "relaxed_in": "r²SCAN", "starting_structure": "a calculated one from the Materials Project"}, "values": {"mean_linear_expansion_at_300_K_1e-6_per_K": 9.4, "expansion_by_axis_at_300_K_1e-6_per_K": {"a": 10.5, "b": 6.8, "c": 11.0}, "thermal_pressure_by_axis_at_300_K_MPa_per_K": {"a": 4.3, "b": 4.1, "c": 4.4}, "compliances_at_0_K_per_TPa": {"S11": 4.79, "S22": 5.52, "S33": 5.87, "S12": -1.25, "S13": -1.15, "S23": -2.4}, "mean_linear_expansion_by_temperature_1e-6_per_K": {"100 K": 5.3, "200 K": 8.4, "300 K": 9.4, "400 K": 9.8, "500 K": 10.1, "700 K": 10.3, "1000 K": 10.5, "1300 K": 10.6}, "mean_linear_expansion_from_300_to_1000_K_1e-6_per_K": 10.2, "fully_quasi_harmonic_expansion_at_300_K_1e-6_per_K": 9.9, "electrons_part_of_expansion_1e-6_per_K": 0.1, "mean_gruneisen_parameter_at_300_K": 1.76, "mean_frequency_by_third_of_the_modes_cm-1": {"lowest": 128, "middle": 187, "highest": 333}, "gruneisen_parameter_by_third_of_the_modes": {"lowest": 1.8, "middle": 1.8, "highest": 1.7}, "part_of_mean_expansion_by_third_of_the_modes_1e-6_per_K": {"lowest": 3.3, "middle": 3.3, "highest": 2.7}, "thermal_pressure_at_300_K_MPa_per_K": 4.3, "zero_point_swelling_percent_of_volume": 0.47, "volume_at_300_K_Å3_per_atom": 15.58, "density_at_300_K_g_per_cm3": 6.49, "static_bulk_modulus_GPa": 155, "bulk_modulus_at_0_K_GPa": 152, "bulk_modulus_at_300_K_GPa": 149, "heat_capacity_at_constant_pressure_at_300_K_J_per_K_mol_atoms": 23.2, "specific_heat_at_300_K_J_per_g_K": 0.381, "electrons_part_of_heat_capacity_J_per_K_mol_atoms": 0.3, "calculated_wavevectors": [{"at": "q = (0, 0, 1/2)", "percent_of_zone": 25.0, "modes_as_cm-1_and_gruneisen_parameter": [[79, 1.6], [79, 1.6], [91, 1.5], [91, 1.5], [124, 2.1], [124, 2.1], [133, 1.8], [133, 1.8], [145, 1.8], [145, 1.8], [156, 1.7], [156, 1.7], [162, 1.9], [162, 1.9], [171, 2.02], [171, 2.02], [179, 1.75], [179, 1.75], [191, 1.92], [191, 1.92], [198, 1.76], [198, 1.76], [216, 1.98], [216, 1.98], [293, 1.82], [293, 1.82], [309, 1.69], [309, 1.69], [322, 1.69], [322, 1.69], [327, 1.65], [327, 1.65], [364, 1.64], [364, 1.64], [371, 1.68], [371, 1.68]]}, {"at": "q = (1/2, 0, 1/2)", "percent_of_zone": 25.0, "modes_as_cm-1_and_gruneisen_parameter": [[101, 2.2], [101, 2.2], [104, 1.4], [104, 1.4], [119, 1.6], [119, 1.6], [121, 1.6], [121, 1.6], [135, 1.7], [135, 1.7], [152, 2.3], [152, 2.3], [179, 1.82], [179, 1.82], [181, 1.92], [181, 1.92], [184, 1.69], [184, 1.69], [190, 1.92], [190, 1.92], [193, 1.83], [193, 1.83], [202, 1.91], [202, 1.91], [288, 1.84], [288, 1.84], [312, 1.72], [312, 1.72], [324, 1.7], [324, 1.7], [326, 1.59], [326, 1.59], [364, 1.68], [364, 1.68], [372, 1.65], [372, 1.65]]}, {"at": "q = (0, 1/2, 1/2)", "percent_of_zone": 25.0, "modes_as_cm-1_and_gruneisen_parameter": [[114, 1.6], [114, 1.6], [116, 2.1], [116, 2.1], [125, 1.7], [125, 1.7], [146, 1.8], [146, 1.8], [151, 1.8], [151, 1.8], [153, 1.7], [153, 1.7], [171, 1.57], [171, 1.57], [171, 1.57], [171, 1.57], [179, 1.88], [179, 1.88], [186, 1.87], [186, 1.87], [200, 1.72], [200, 1.72], [207, 1.98], [207, 1.98], [288, 1.69], [288, 1.69], [310, 1.81], [310, 1.81], [327, 1.71], [327, 1.71], [327, 1.88], [327, 1.88], [375, 1.43], [375, 1.43], [376, 1.6], [376, 1.6]]}, {"at": "q = (1/2, 1/2, 1/2)", "percent_of_zone": 25.0, "modes_as_cm-1_and_gruneisen_parameter": [[109, 1.6], [109, 1.6], [109, 1.6], [109, 1.6], [138, 1.7], [138, 1.7], [138, 1.7], [138, 1.7], [151, 1.9], [151, 1.9], [151, 1.9], [151, 1.9], [178, 1.7], [178, 1.7], [178, 1.7], [178, 1.7], [187, 1.89], [187, 1.89], [187, 1.89], [187, 1.89], [198, 1.81], [198, 1.81], [198, 1.81], [198, 1.81], [298, 1.77], [298, 1.77], [298, 1.77], [298, 1.77], [329, 1.79], [329, 1.79], [329, 1.79], [329, 1.79], [376, 1.52], [376, 1.52], [376, 1.52], [376, 1.52]]}]}, "ground_state": {"method": "r²SCAN", "program": "dft", "energy_above_hull_meV_per_atom": 0, "magnetic_order": "none"}, "notes_on_the_results": {"notes": ["The wavevectors were chosen by the learned potentials PET-OMAD and PET-MAD, which give 12.4 and 8.1 × 10⁻⁶/K for the mean coefficient at 300 K, on structures that the potentials relaxed and DFT didn't. In our tests such a set typically missed a denser one's mean coefficient by 1%, and one time in ten by 4%, and an axis by three times as much.", "No mode at these wavevectors has a negative Grüneisen parameter.", "In DFT the crystal has no imaginary mode at the wavevectors that were calculated for these numbers, near the volume that zero-point motion gives it. The electrons are smeared by 0.25 eV, which can hide an instability that comes from states near the Fermi level. The crystal is stable throughout the zone in the learned potentials PET-OMAD, PET-MAD and PET-OMat, on structures that the potentials relaxed and DFT didn't.", "A separate calculation of its harmonic spectrum, by frozen waves, found no imaginary mode at its own wavevectors."]}, "run_times": {"this_property": ["The learned potential PET-OMAD, relaxation, and quasi-harmonic phonons in supercells (12-atom unit cell): 1.7 min on 4 vCPUs (AMD EPYC).", "The learned potential PET-MAD, relaxation, and quasi-harmonic phonons in supercells (12-atom unit cell): 2.2 min on 4 vCPUs (AMD EPYC).", "The learned potential PET-OMat, relaxation, and quasi-harmonic phonons in supercells (12-atom unit cell): 1.7 min on 4 vCPUs (AMD EPYC).", "r²SCAN single point, 28 runs (12 atoms, 320 k-points): from 38 s (528 eV cutoff) to 71 s (531 eV cutoff) on 4 vCPUs (Intel Xeon), summing to 26 min.", "r²SCAN single point, 132 runs (24 atoms): from 15 s to 80 s (both of those: 80 k-points) on 16 vCPUs, summing to 81 min.", "Together these used 24 vCPU-hours."]}}